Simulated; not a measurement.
{"material": "amorphous Ge₃₁Si₂₂Te₃₀Se₁₇", "nominal_atomic_percent": {"Ge": 31.0, "Se": 17.0, "Si": 22.0, "Te": 30.0}, "how_its_cells_were_made": "A learned potential (a NEP) cooled 6 melts of about 100 atoms (starting temperature 1200 K) at 0.7 K/ps, under 0.3 GPa, and another, PET-MAD, annealed them. VASP, in r²SCAN+rVV10 without spin, then relaxed each glass's atoms and volume at 0 K. The melts were cooled under a load, which was chosen to bring six trial glasses near their measured densities. So fast a quench leaves more disorder than a real glass has, and the composition may really crystallise or unmix.", "cell": "Number 6 of 6. One cell's values scatter about the glass's.", "atoms_in_the_cell": {"Ge": 31, "Se": 17, "Si": 22, "Te": 30}, "structure": {"method": "A learned potential's quench, last relaxed in r²SCAN+rVV10 by our DFT code.", "cubic_cell_side_angstrom": 14.439, "positions_angstrom": {"Ge": [[7.56, 11.62, 3.87], [10.26, 2.88, 8.12], [12.75, 3.05, 8.77], [12.08, 4.18, 14.32], [8.2, 3.99, 9.03], [12.92, 12.05, 12.83], [2.03, 5.09, 0.07], [6.96, 3.99, 0.72], [11.19, 10.59, 13.85], [9.08, 11.73, 0.11], [13.97, 4.46, 7.14], [9.24, 5.77, 5.49], [11.52, 9.43, 9.83], [8.71, 9.54, 6.89], [13.61, 6.85, 7.43], [6.04, 6.94, 7.5], [11.53, 7.31, 8.64], [1.57, 3.28, 6.0], [7.95, 7.19, 11.23], [11.31, 8.75, 12.2], [6.62, 3.18, 5.44], [8.64, 2.55, 2.24], [9.57, 7.31, 7.3], [14.08, 2.86, 1.65], [2.05, 11.64, 7.45], [0.39, 11.1, 11.63], [6.76, 5.67, 5.44], [1.43, 4.28, 10.48], [13.92, 9.93, 9.69], [2.13, 6.71, 9.89], [7.96, 6.44, 8.88]], "Se": [[3.93, 6.39, 0.78], [9.0, 9.83, 4.55], [6.64, 14.38, 10.35], [11.22, 5.6, 10.3], [8.2, 6.12, 0.48], [3.04, 3.95, 12.25], [3.93, 9.78, 3.99], [3.15, 12.6, 9.34], [8.97, 13.43, 12.89], [5.99, 6.92, 3.6], [6.29, 9.21, 1.22], [3.08, 13.07, 5.86], [14.0, 13.09, 0.27], [7.18, 13.13, 5.68], [2.47, 2.56, 9.11], [7.25, 9.44, 11.73], [7.63, 0.29, 1.85]], "Si": [[6.74, 13.76, 12.55], [3.71, 3.92, 3.26], [3.44, 1.97, 11.08], [5.77, 1.85, 11.27], [9.03, 0.09, 5.46], [7.13, 10.38, 13.87], [12.52, 4.03, 5.26], [8.74, 2.28, 4.65], [5.34, 5.19, 2.19], [2.89, 11.84, 3.93], [7.33, 3.61, 11.21], [0.75, 8.2, 8.62], [8.92, 12.92, 2.34], [1.12, 9.17, 12.81], [1.4, 13.08, 10.7], [14.36, 11.12, 1.39], [10.12, 6.66, 12.02], [9.91, 5.15, 13.77], [13.9, 13.71, 9.49], [10.27, 3.61, 5.82], [12.49, 5.96, 3.93], [5.56, 10.84, 2.74]], "Te": [[1.84, 9.59, 0.73], [13.69, 7.52, 12.33], [11.92, 13.71, 11.05], [10.0, 11.14, 8.59], [9.24, 2.9, 12.74], [2.52, 9.11, 7.06], [6.0, 5.61, 11.91], [13.67, 3.1, 11.25], [11.14, 2.18, 1.42], [0.39, 11.85, 3.75], [10.82, 13.49, 3.93], [2.49, 2.73, 1.35], [3.19, 8.08, 11.84], [5.25, 11.85, 13.14], [2.17, 5.43, 4.51], [6.19, 2.75, 7.95], [13.99, 2.18, 4.29], [10.16, 6.38, 3.16], [13.48, 7.98, 5.1], [4.68, 1.86, 4.33], [3.65, 5.94, 7.87], [2.36, 0.1, 12.48], [4.2, 12.89, 2.07], [12.22, 9.78, 1.64], [13.8, 11.77, 7.74], [13.73, 0.88, 7.62], [9.68, 0.34, 7.9], [6.16, 9.56, 7.43], [13.71, 5.62, 1.7], [5.7, 1.28, 13.74]]}}, "density": {"method": "The volume that VASP's r²SCAN+rVV10 gave after the learned potential's quench.", "known_error": "It was about 4% under the measured density in 32 chalcogenide glasses and films.", "g_per_cm3": 4.43}, "thermal_conductivity": {"method": "Calculated by the harmonic theory of Allen and Feldman, in r²SCAN+rVV10 without spin, by our plane-wave PAW DFT code. That relaxed the cell's atoms again at its volume, to 0.003 eV/Å, and found its force constants by perturbation theory, at 300 eV and Γ. They were interpolated to 4×4×4 wavevectors. The long-ranged forces of the Born charges are left out in this cell, where the filled and empty levels at that k-point, which may be a defect's, lie within 0.5 eV, and the levels there are smeared by 0.05 eV. A mode's diffusivity sums its couplings to the others by the heat flux, and we gave that sum's delta function a Gaussian's standard deviation of 0.45 meV, which is four spacings of the lower half of the modes. The modes have Bose–Einstein statistics, and the structure is frozen at every temperature. Anharmonicity, the long free paths of sound waves, any electrons' heat and a film's interfaces are left out.", "known_error": "It usually reads low, and it failed its check on changes. For about 35 chalcogenide glasses and films at room temperature, it gave a median of about 0.75 of the measured value, and 0.6 to 1.15 for eight in ten. Most bulk selenides read about 0.7, as did Ge₂Sb₂Te₅, the best-measured film, while one laboratory's films and two Te-rich glasses mostly read high. It followed the changes among bulk Ge–Ga–Se glasses, but among like tellurides it did worse than assuming none. Other temperatures are unchecked, and many such glasses soften or crystallise below 600 K.", "at_300_k_w_per_m_k": 0.154, "along_x_y_and_z_at_300_k_w_per_m_k": [0.165, 0.136, 0.162], "by_temperature_w_per_m_k": {"100 K": 0.138, "150 K": 0.147, "200 K": 0.151, "250 K": 0.153, "300 K": 0.154, "400 K": 0.155, "500 K": 0.156, "600 K": 0.156}}, "run_times": ["r²SCAN+rVV10 relaxation, perturbation theory and Allen–Feldman sums in our DFT code (100 atoms): 1,081 s on 16 vCPUs (AMD EPYC)."]}